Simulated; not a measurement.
{"title": "A matched pair for the selective deposition of HfO₂: HfCp₂Cl₂, with no inhibitor, on TaN(100) and on SiO₂", "precursor": "HfCp₂Cl₂ [dichlorobis(cyclopentadienyl)hafnium]", "series": ["Selective deposition: HfCp₂Cl₂ [dichlorobis(cyclopentadienyl)hafnium], with no inhibitor, on two surfaces. The first is each member in turn, and the second is amorphous SiO₂ with 4.1 OH per nm²", "Selective deposition: each precursor, with no inhibitor, on two surfaces. The first is bare cubic TaN(100), distorted, and the second is amorphous SiO₂ with 4.1 OH per nm²"], "method": "Plane-wave PAW DFT, on periodic slabs. Learned potentials quenched any glass and proposed the poses and paths, and r²SCAN+rVV10 refined the lowest, so it gives the structures, bond lengths and charges. The other functionals' energies are single points on those structures, with hybrids only where the slab has a gap. A lower pose or path may exist, and only a few sorts of first reaction were searched.", "known_errors": "Such calculations failed our test of whether they predict a measured selectivity. A kinetic rule, which we fixed beforehand, turned their energies into a call of growth on one surface, on the other, or with no selectivity. It was right for 22 of 50 published cases (44%), where always saying “no selectivity” is right for 25. Of the 25 selective cases it got 6 and had 3 backwards, and it called 9 of the other 25 selective. Where all the functionals agreed it was right for 19 of 38. On 24 further cases it got 11, as does that same guess. This tests the slabs, the energies and that rule together, and says nothing of any one energy's accuracy. The simpler comparisons of rates that are given here weren't tested themselves, and neither they nor the methods' agreement should be read as a forecast of whether or where a film grows. Each surface is one small, ideal patch, which is taken to stay as it is. A rate is that of the most reactive site that was found, however scarce, so a face with few such sites can seem as reactive as one with many. Steps, grain boundaries, dirt, later reactions, the precursor's decomposition in the gas and the growth of nuclei are left out, so a ratio of first steps' rates isn't a film's selectivity. This method's transition states missed our check against measurements: r²SCAN+rVV10 put 18 of 19, mostly of small molecules on silicon and metals, lower against the gas than experiments do, and was off by 0.38 eV on average (76% of their mean size, or 3.7 decades in a rate at 250 °C), and rev-vdW-DF2 by 0.30 eV (59%). A second check judged r²SCAN+rVV10's mean errors by pass marks that we fixed beforehand. Its measurements are mostly of small molecules, and its desorptions mostly of weakly bound ones, near 200 K. The 55 free-energy barriers to desorption from metals were 22% off, mostly too high, which passes, but is no better than guessing one value for all (rev-vdW-DF2 was 30% off, mostly too low, and misses). Without Au and Ag r²SCAN+rVV10's error is 32%, which would miss. The 31 on bare oxides and graphite were 18% off, which passes (rev-vdW-DF2 was 29% off, and misses). The 20 prefactors of desorption were 1.5 decades off, mostly too high, which only just passes, but is no better than guessing one value for all. The 16 free-energy barriers to a first reaction on metals were 26% off, mostly too low, which misses (rev-vdW-DF2 was 26% off, mostly too low, and misses). The 14 free-energy barriers to a layer's decomposition on metals were 51% off, mostly too high, which misses, and is no better than guessing one value for all (rev-vdW-DF2 was 50% off, and misses). The worst was four times too high, in a perfect layer that left its fragments no free site, and 3 more layers gave no value. The 10 chances that a precursor reacts at a collision were 4.2 decades off, too high in 8, which misses, and is no better than guessing one value for all (rev-vdW-DF2 was 4.0 decades off, too high in 8, and misses). About half of those references are our estimates from the dose that saturates a face, whereas the calculation is for its best site. The 12 chances that H₂ or CH₄ reacts at a collision with a metal were 1.6 decades off, too high in 12, which passes (rev-vdW-DF2 was 1.0 decades off, too high in 10, and passes). The 43 full layers' densities were 27% off, which misses. On metals the outcome was right for 42 of 43 molecules that react on heating, and 18 of 27 that leave whole, which misses. Another 5 of its slowest cases hadn't ended. No rate was checked for a precursor of Mo, Ru or Hf, on a native oxide, or for any precursor on a layer. The TaN(100) slab isn't in its lowest form. The values here count from the slab as it was prepared, unless they say otherwise. We didn't test whether a state has taken a lower form. Our TaN(100) has only three planes, which may be too few. The SiO₂ slab isn't in its lowest form. The values here count from the slab as it was prepared, unless they say otherwise.", "definitions": "Energies are electronic ones, in eV, with no zero-point term. A binding energy, a top and a reaction energy count from the surface and the molecule apart, and are negative where they lie lower. A reaction's top is its highest saddle, or what stands in for one, and its products may lie higher still. Its barrier is that top above the whole molecule's bound state, as it's given. No barrier was searched between that state and the gas or a path's start, so the desorption barrier is taken as the binding's size. A reaction's values are those of the site where its path was followed, and its product may lie lower at another. A table of the fastest reaction's rates takes each method's own fastest at each temperature. A star marks what is bound to the surface, and ·H a molecule or ligand that has taken up a hydrogen.", "rates": {"about": "Rates are by transition-state theory, from each named method's energies on r²SCAN+rVV10's structures, with a value for each temperature. The spread is the range of the methods' logarithms. rev-vdW-DF2 and optB88-vdW are close kin, so their agreement shows little. Gases are ideal, with their translation, rigid rotation, symmetry number and spin. Calculated vibrations are r²SCAN+rVV10's harmonic ones, of the whole molecule and of the surface's light atoms that it engages. A small imaginary one counts as real, and any under 50 cm⁻¹ is raised to that. Estimated vibrations come from a rule of ours, which turns a gas's rigid motions into soft vibrations and is fitted to calculated ones, so their prefactors are only typical ones. On 919 calculated states, most of them outside that fit, it misses the free energy's thermal part by 12% on average (about 13-fold in a rate at 280 °C), and by far more with bulky ligands, so it's shifted to match a like calculated state where there is one. Every site is taken to cover 0.2 nm², to match the calculated one, to ignore its neighbours and to trap each molecule that strikes it while it's empty. Desorption follows from that by detailed balance. “At once” marks a constant over kT/h, about 10¹³ s⁻¹, where this theory fails and no spread is given. A reaction's rate is how fast an unreacted site is converted for good, if that were its only reaction. A product can fall back until its by-product leaves, or until a further step uses it up, which is assumed to take a second. Only the time that a site spends unreacted is counted, so a rate can exceed that step's. The rate includes the wait for a molecule, so it can't exceed the collisions, and methods that all reach that limit may still differ on the barrier. Tunnelling, other conformers and a weakly bound molecule's free gliding are left out, so the spread isn't the whole error. These are single steps on an ideal face, and not rates of growth.", "celsius": [150, 250, 350], "pressures_Pa": {"precursor": 10}}, "surfaces": {"TaN(100)": {"is": "bare cubic TaN(100), distorted", "note": "Real cubic TaN has vacancies. This perfect, thin slab distorts, which lifts one top N in four and lowers the energy by about 0.17 eV for each top Ta. That pattern is this cell's, not a measured one, and an adsorbate can change it.", "work_function_eV": {"r²SCAN+rVV10": 3.34}}, "SiO₂": {"is": "amorphous SiO₂ with 4.1 OH per nm²", "note": "This is one patch of 1.5 nm² of one glass, whose sites differ from each other and from other patches'. It has strained small rings, and hollows about 5 Å deep.", "its_form_here": "These are the values of another form of the surface, 0.02 eV below the prepared one in r²SCAN+rVV10, to which it relaxed once a molecule was taken off.", "slab's_band_edges_from_the_vacuum_eV": {"r²SCAN+rVV10": {"highest_filled": -7.93, "lowest_empty": -1.73}, "HSE06-D3(BJ)": {"highest_filled": -8.87, "lowest_empty": -1.55}}}}, "precursor_on_the_clean_surfaces": {"TaN(100)": {"cell": "1.54 nm², 96 atoms before the gas, 3×3 k-points and 510 eV", "doubts": ["Some of these results are doubtful; see the notes after them."], "whole_molecule": {"held_by": "1 bond between its Hf and the face's N and 2 bonds between its Cl and the face's Ta", "shortest_distances_Å": {"its Hf to the face's N": 2.15, "its Cl to the face's Ta": 2.54}, "its_most_stretched_bond": "Hf–Cl, by 11%", "bader_charge_of_the_bound_molecule_e": -0.14, "binding_energy_eV": {"r²SCAN+rVV10": -2.71, "rev-vdW-DF2": -2.21, "optB88-vdW": -2.44, "spread": "0.50 eV (18%)"}, "vibrations": "calculated", "desorption": {"log10_prefactor_per_second_at_250_C": 18.6, "log10_rate_constant_per_second": {"r²SCAN+rVV10": [-12.5, -6.6, -2.5], "rev-vdW-DF2": [-6.6, -1.8, 1.5], "optB88-vdW": [-9.3, -3.9, -0.3], "spread": [5.9, 4.8, 4.0]}}}, "fastest_reaction_by_r²SCAN+rVV10_at_250_C": {"equation": "HfCp₂Cl₂ → Hf(C₅H₅)₂Cl* + Cl*", "doubts": ["Some of these results are doubtful; see the notes after them."], "sort": "scission of its Hf–Cl bond", "lengths_at_its_top_Å": {"Hf–Cl, parting": 3.86}, "bader_charge_of_the_gas's_atoms_at_its_end_e": -0.56, "barrier_eV": {"r²SCAN+rVV10": 0.34, "rev-vdW-DF2": 0.33, "optB88-vdW": 0.32, "spread": "0.02 eV (6%)"}, "top_eV": {"r²SCAN+rVV10": -2.37, "rev-vdW-DF2": -1.88, "optB88-vdW": -2.11, "spread": "0.49 eV (21%)"}, "reaction_energy_eV": {"r²SCAN+rVV10": -2.93, "rev-vdW-DF2": -2.39, "optB88-vdW": -2.57, "spread": "0.54 eV (18%)"}, "vibrations": "calculated", "log10_prefactor_per_second_at_250_C": 12.6, "notes_on_the_results": {"doubts": ["By r²SCAN+rVV10 at 250 °C its product mostly falls back, so its rate rests on the assumed further step, and would be higher if that is quicker."]}}, "log10_rate_of_the_fastest_reaction_per_site_per_second": {"r²SCAN+rVV10": [3.0, 2.4, 2.1], "rev-vdW-DF2": [3.7, 3.1, 2.6], "optB88-vdW": [3.6, 3.1, 2.6], "spread": [0.7, 0.7, 0.5]}, "other_reactions": [{"equation": "HfCp₂Cl₂ → Hf(C₅H₅)Cl₂* + C₅H₅*", "doubts": ["Some of these results are doubtful; see the notes after them."], "r²SCAN+rVV10": {"top_eV": -2.15, "reaction_energy_eV": -2.9}, "notes_on_the_results": {"doubts": ["At 250 °C its product mostly falls back.", "A stretch of its way has no located saddle, and a higher one may lie there.", "One of its bonds parts where no saddle was located, so its saddle is that of another stage.", "Its reaction energy is that of a lower form of the product, to which no way was calculated."]}}, {"equation": "HfCp₂Cl₂ → C₁₀H₉Cl₂Hf* + H*, by C–H scission, with the H going to the face's N", "doubts": ["Some of these results are doubtful; see the notes after them."], "r²SCAN+rVV10": {"top_eV": -2.0, "reaction_energy_eV": -2.4}, "notes_on_the_results": {"doubts": ["At 250 °C its product mostly falls back.", "Its reaction energy is that of a lower form of the product, to which no way was calculated."]}}], "notes_on_the_results": {"doubts": ["The single point of the bound molecule has a force of 0.11 eV/Å, where the run that made its structure had 0.03. That run had no spin, and the single point has moments.", "The program warned of the electronic state or energy of the bound molecule (changed order)."]}}, "SiO₂": {"cell": "1.45 nm², 101 atoms before the gas, 1×1 k-points and 540 eV", "whole_molecule": {"held_by": "1 hydrogen bond between its Cl and the face's H", "shortest_distances_Å": {"its Cl to the face's H": 2.09}, "bader_charge_of_the_bound_molecule_e": 0.07, "binding_energy_eV": {"r²SCAN+rVV10": -1.31, "rev-vdW-DF2": -1.22, "optB88-vdW": -1.56, "HSE06-D3(BJ)": -1.51, "ωB97M-V": -1.39, "spread": "0.34 eV (26%)"}, "vibrations": "calculated", "desorption": {"log10_prefactor_per_second_at_250_C": 18.4, "log10_rate_constant_per_second": {"r²SCAN+rVV10": [4.0, 6.7, 8.6], "rev-vdW-DF2": [5.1, 7.6, 9.3], "optB88-vdW": [1.0, 4.3, 6.6], "HSE06-D3(BJ)": [1.6, 4.8, 7.0], "ωB97M-V": [3.0, 6.0, 7.9], "spread": [4.1, 3.3, 2.7]}}}, "fastest_reaction_by_r²SCAN+rVV10_at_250_C": {"equation": "O–H* + HfCp₂Cl₂ → O–Hf(C₅H₅)₂Cl* + HCl", "sort": "exchange of its Cl with the face's O–H", "lengths_at_its_top_Å": {"O–H, parting": 1.08, "H–Cl, forming": 1.72, "Hf–O, forming": 2.19}, "barrier_eV": {"r²SCAN+rVV10": 0.87, "rev-vdW-DF2": 0.93, "optB88-vdW": 1.03, "HSE06-D3(BJ)": 1.04, "ωB97M-V": 0.96, "spread": "0.17 eV (20%)"}, "top_eV": {"r²SCAN+rVV10": -0.45, "rev-vdW-DF2": -0.29, "optB88-vdW": -0.53, "HSE06-D3(BJ)": -0.47, "ωB97M-V": -0.43, "spread": "0.24 eV (53%)"}, "reaction_energy_with_the_by_product_in_the_gas_eV": {"r²SCAN+rVV10": -0.23, "rev-vdW-DF2": -0.16, "optB88-vdW": -0.34, "HSE06-D3(BJ)": -0.26, "ωB97M-V": -0.26, "spread": "0.18 eV (78%)"}, "desorption_barrier_of_the_by_product_eV": {"r²SCAN+rVV10": 0.3, "rev-vdW-DF2": 0.26, "optB88-vdW": 0.33, "HSE06-D3(BJ)": 0.27, "ωB97M-V": 0.26, "spread": "0.07 eV (23%)"}, "vibrations": "calculated", "log10_prefactor_per_second_at_250_C": 11.3, "notes_on_the_results": {"doubts": ["A path with a saddle 0.41 eV lower was passed over, for its poorer product or its other stages."]}}, "log10_rate_of_the_fastest_reaction_per_site_per_second": {"r²SCAN+rVV10": [1.7, 1.1, 0.4], "rev-vdW-DF2": [0.2, -0.4, -0.9], "optB88-vdW": [0.0, 1.7, 1.1], "HSE06-D3(BJ)": [-0.2, 1.2, 0.5], "ωB97M-V": [0.8, 0.9, 0.3], "spread": [1.9, 2.1, 2.0]}, "other_reactions": [{"equation": "O–H* + HfCp₂Cl₂ → O–Hf(C₅H₅)Cl₂* + CpH", "r²SCAN+rVV10": {"top_eV": 0.07, "reaction_energy_with_the_by_product_in_the_gas_eV": -0.76}, "notes_on_the_results": {"doubts": ["A neighbouring proton served, and at the path's end its group hasn't got the reacting group's own in return."]}}]}}, "comparison": {"about": "These are calculated steps on ideal slabs, and no forecast of whether or where a film grows, even where the methods agree. A rule that we built on such steps called 22 of 50 published cases of selective deposition rightly (44%), where always saying “no selectivity” gets 25. What follows comes from the same states as the rates above. The precursor's uptake is how often an empty site gains it for at least a second. Where the bound molecule stays that long, every collision is assumed to count, less any that a calculated saddle before that state turns back. Otherwise it's the collisions times the chance of its likeliest reaction that leaves its central atom there. It has a range where a product can fall back or carry that atom off, or where the whole molecule, if it ignored its neighbours, would fill most sites but leaves within a second, as the further step that uses that state up takes a second or no time. Where r²SCAN+rVV10 has a by-product leave within that second, its calculated exit is the further step, and gives no range.", "log10_of_the_precursor's_uptake_on_TaN(100)_over_that_on_SiO₂": {"r²SCAN+rVV10": ["0.0 to 2.0", 3.0, 3.6], "rev-vdW-DF2": [3.9, 4.5, 4.9], "optB88-vdW": ["0.0 to 1.1", 2.2, 3.0], "spread": [3.9, 2.3, 1.9]}, "at_250_C": "By r²SCAN+rVV10, on TaN(100) the precursor binds by 2.7 eV and stays, and is assumed to be taken up at every collision, which is an upper limit, as any barrier on its way in is left out. On SiO₂ the precursor is taken up by reacting (O–H* + HfCp₂Cl₂ → O–Hf(C₅H₅)₂Cl* + HCl), at about 10^1 s⁻¹. On SiO₂ that reaction may have an easier way than the one that is given, so the rate may be too low. Its calculated uptake is at least tenfold faster on TaN(100) by all 3 methods. It's over 1 s⁻¹ on both by r²SCAN+rVV10 and optB88-vdW."}, "run_times": {"about": "Measured hours of all the calculations that this pair draws on, most of which other records share. A card is a GPU.", "programs": ["dft", "dft", "PET-MAD-S 1.6.0", "dft-python", "simple-dftd3 1.7"], "r²SCAN+rVV10": {"core_hours": 1771.28, "card_hours": 0.24}, "rev-vdW-DF2": {"core_hours": 117.12}, "optB88-vdW": {"core_hours": 152.68}, "HSE06-D3(BJ)": {"core_hours": 0.11, "card_hours": 0.05}, "ωB97M-V": {"core_hours": 0.3, "card_hours": 0.12}, "searches, and other runs": {"core_hours": 538.65, "card_hours": 0.1}}}